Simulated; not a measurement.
{"formula": "ZrNiPdGa", "space_group": "F-43m", "property": "Bader charges", "method": {"name": "r²SCAN, with Bader's analysis of the density", "program": "our DFT code", "known_error": "In our tests on over 100 crystals, our DFT code's and VASP's mean charges of an element differed by 0.01 e in the median, and by about 0.3 e at most, in perchlorates, where our DFT code's match a calculation with all the electrons."}, "notes": ["A Bader charge is not an oxidation state: in a salt it's usually smaller, and in an alloy it also counts how the atoms share the space.", "Our own script averages the atoms' charges, and gives any maximum of the density on a bond between two like atoms of a non-metal or metalloid to those atoms.", "Electrons between the atoms, as in an electride, count as an atom's unless the density has a maximum there."], "values": {"mean_charges_e": {"Zr": 1.65, "Ni": -0.64, "Pd": -1.04, "Ga": 0.03}, "mean_basin_volumes_Å3": {"Zr": 12.9, "Ni": 14.9, "Pd": 18.6, "Ga": 14.8}}, "structure": {"cell": {"a": 6.255}, "sites": [["Zr", "4a", 0, 0, 0], ["Ni", "4c", 0.25, 0.25, 0.25], ["Pd", "4d", 0.75, 0.75, 0.75], ["Ga", "4b", 0.5, 0.5, 0.5]], "relaxed_in": "r²SCAN", "starting_structure": "a calculated one from the Open Quantum Materials Database"}, "ground_state": {"method": "r²SCAN", "program": "our DFT code", "energy_above_hull_meV_per_atom": 100, "magnetic_order": "none"}, "run_times": {"this_property": ["Our DFT code, r²SCAN single point with Bader charges (4 atoms, 15×15×15 k-mesh): 13 s on 4 vCPUs (AMD EPYC)."]}}